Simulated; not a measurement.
{"formula": "EuAg2SiS4", "space_group": "I222", "property": "Bader charges", "method": {"name": "r²SCAN, with Bader's analysis of the density", "program": "our DFT code", "known_error": "In our tests on over 100 crystals, our DFT code's and VASP's mean charges of an element differed by 0.01 e in the median, and by about 0.3 e at most, in perchlorates, where our DFT code's match a calculation with all the electrons."}, "notes": ["A Bader charge is not an oxidation state: in a salt it's usually smaller, and in an alloy it also counts how the atoms share the space.", "Our own script averages the atoms' charges, and gives any maximum of the density on a bond between two like atoms of a non-metal or metalloid to those atoms.", "The remaining notes are on the crystal's structure and ground state.", "r²SCAN can make the volume of a compound of divalent Eu 5% too small.", "r²SCAN puts europium's filled 4f states too high, so the real gap may be much wider than r²SCAN's.", "r²SCAN can choose the wrong magnetic order, or give one to a crystal that really has none."], "caution": "The crystal's structure or ground state is in some doubt; see the notes after the results.", "values": {"mean_charges_e": {"Ag": 0.4, "Eu": 1.55, "Si": 2.69, "S": -1.26}, "mean_basin_volumes_Å3": {"Ag": 20.3, "Eu": 21.1, "Si": 5.6, "S": 26.4}}, "structure": {"cell": {"a": 6.78, "b": 6.811, "c": 7.491}, "sites": [["Ag", "4i", 0, 0, 0.2958], ["Eu", "2b", 0.5, 0, 0], ["Si", "2d", 0, 0.5, 0], ["S", "8k", 0.1823, 0.3159, 0.1604]], "relaxed_in": "r²SCAN", "starting_structure": "a calculated one from the Open Quantum Materials Database"}, "ground_state": {"method": "r²SCAN", "program": "our DFT code", "energy_above_hull_meV_per_atom": 0, "magnetic_order": "ferromagnetic", "kind_of_order_is_decided_in_this_method": false}, "notes_on_the_results": {"notes": ["The remaining notes are on the crystal's structure and ground state.", "The magnetic order is undecided, since the lowest states are too close to rank with confidence."]}, "run_times": {"this_property": ["Our DFT code, r²SCAN single point with Bader charges (8 atoms, 256 k-points, spin-polarised): 55 s on 4 vCPUs (AMD EPYC)."]}}